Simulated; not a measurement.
{"formula": "PbSO4", "space_group": "Pnma", "property": "the electronic and static permittivities, Born charges and optical vibrations at Γ", "method": {"name": "the dielectric response, starting from the crystal as relaxed in HSE06+D3", "program": "our DFT code", "run_in": "HSE06+D3", "by_quantity": ["birefringence: HSE06+D3, of the electrons alone, at long wavelengths; in size", "refractive index: HSE06+D3, of the electrons alone, at long wavelengths"], "in_general": "Perturbation theory gives the electronic permittivity and, except in most magnets, the Born charges. Where it can't take the ground state's functional, another stands in. Harmonic vibrations give the ions' part. Against measurements, r²SCAN's electronic permittivity was typically 5% off (HSE06's 2%), at worst 31% high or 66% low, and the top frequency 3%. Across 120 crystals, r²SCAN's static permittivity was typically 4% off below 20, and 21% above. Our DFT code gives the electrons' response and force constants. A repeat uses VASP. Our own scripts take slopes where runs give only forces or Berry phases, impose symmetry and sum rules, find the modes, and apply Gonze and Lee's formulas.", "caveats": ["Our DFT code calculated the response to a field and the vibrations at Γ by perturbation theory in HSE06+D3, for the relaxed crystal. The force constants come from a coarser k-mesh than usual, and are corrected by the change that r²SCAN shows between the two. The field's k-mesh was a little too coarse. So the response is corrected by two thirds of the change that r²SCAN shows from that mesh to a converged one, since HSE06's electronic permittivity changed by about that share in our tests."]}, "caution": "Some of these results are doubtful; see the notes after them.", "structure": {"cell": {"a": 8.555, "b": 5.443, "c": 7.022}, "sites": [["Pb", "4c", 0.1827, 0.25, 0.1645], ["S", "4c", 0.0646, 0.25, 0.6848], ["O", "4c", 0.1935, 0.25, 0.5458], ["O", "4c", 0.4113, 0.25, 0.905], ["O", "8d", 0.0807, 0.0291, 0.8084]], "relaxed_in": "HSE06+D3", "starting_structure": "a measured one from the Crystallography Open Database"}, "values": {"electronic_permittivity": 3.34, "static_permittivity": null, "refractive_index": 1.828, "birefringence": 0.018, "lowest_optical_vibration_at_Γ_in_cm⁻¹": -32, "highest_vibration_at_Γ_without_the_longitudinal_shift_in_cm⁻¹": 1249, "highest_vibration_at_Γ_with_the_longitudinal_shift_in_cm⁻¹": 1263}, "notes_on_the_results": {"notes": ["Our DFT code calculated the response to a field and the vibrations at Γ by perturbation theory in HSE06+D3, for the relaxed crystal. The force constants come from a coarser k-mesh than usual, and are corrected by the change that r²SCAN shows between the two. The field's k-mesh was a little too coarse. So the response is corrected by two thirds of the change that r²SCAN shows from that mesh to a converged one, since HSE06's electronic permittivity changed by about that share in our tests. Uncorrected, its mean is 3.33.", "Electronic permittivity ε∞, with the ions held: 3.38 along a, 3.31 along b and 3.33 along c, with a mean of 3.34. Well below the gap and above the vibrations, the mean gives a refractive index of 1.828, and the birefringence is 0.018.", "Born charges in e, as means over directions: Pb +3.45 (principal values +3.18, +3.36 and +3.80), S +3.84, O1 −1.77 (principal values −2.70, −1.40 and −1.22), O2 −1.65 (principal values −2.79, −1.14 and −1.03), O3 −1.93 (principal values −2.68, −1.64 and −1.48).", "The static permittivity is too unsure to count as a result. A vibration at Γ is imaginary, at 32i cm⁻¹, so in HSE06+D3 the crystal would distort, unless zero-point motion or heat holds it. The ions' response holds only at a minimum. Moving the atoms along the vibration at 32i cm⁻¹ would lower the space group to P2_1/c. From the electrons and the real vibrations alone, the static permittivity would be 21.0 along a, 13.8 along b and 97.7 along c, with a mean of 44.2.", "Optical vibrations at Γ, without the longitudinal shift, run from 32i to 1249 cm⁻¹, and number 69. Other imaginary ones lie at 29i, 28i and 7i cm⁻¹. The lowest one's kinetic energy is 76% Pb and 24% O, and the highest one's 55% O and 45% S. With the field that a long polar wave brings, the highest frequency in any direction is 1263 cm⁻¹.", "By site, the lowest vibration's kinetic energy is 76% Pb, 11% O2 and 10% O3."], "on_the_method": {"caveats": ["The static permittivity is too unsure to count as a result. A vibration at Γ is imaginary, at 32i cm⁻¹, so in HSE06+D3 the crystal would distort, unless zero-point motion or heat holds it.", "Other imaginary ones lie at 29i, 28i and 7i cm⁻¹.", "D3's coefficients change steeply with this crystal's size, which may have given it a false cell, energy, modulus or magnetic order."]}}, "run_times": {"this_calculation": ["Our DFT code, HSE06+D3 DFPT Γ-point phonons with their ground state (24 atoms, 12 k-points): 12 min on 16 vCPUs (AMD EPYC).", "Our DFT code, r²SCAN DFPT Γ-point phonons with their ground state, 2 runs (24 atoms): 81 s (12 k-points) and 3.0 min (36 k-points) on 16 vCPUs (AMD EPYC).", "Our DFT code, HSE06 single point (24 atoms, 12 k-points): 38 s on 16 vCPUs (Intel Xeon).", "Our DFT code, HSE06 DFPT permittivity and Born charges with their ground state (24 atoms, 12 k-points): 7.2 min on 16 vCPUs (AMD EPYC).", "Our DFT code, r²SCAN DFPT permittivity and Born charges with their ground state, 2 runs (24 atoms): 28 s (12 k-points) and 3.0 min (36 k-points, 144-point k-mesh for the field's response in a reduced basis) on 16 vCPUs.", "Together these used 7.4 vCPU-hours."]}}